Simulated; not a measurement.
{"formula": "Ca6TiO8", "space_group": "Fm-3m", "property": "spin–orbit splittings at the band edges", "method": {"name": "r²SCAN with spin–orbit coupling", "program": "dft", "known_error": "In our tests on 11 semiconductors with no atom heavier than tellurium, r²SCAN's split-off energies were typically 5% under the measured ones (in Carrier and Wei, arXiv:cond-mat/0403409), while its gaps are usually too narrow, and its spin splittings have had only one test against measurement (Sakano et al., arXiv:1205.3005)."}, "notes": ["The bands, and so the gap, were made self-consistent with spin–orbit coupling, with no atom moved.", "The crystal has an inversion, which with time reversal keeps every level twofold, so no band's spins are split.", "The remaining notes are on the crystal's structure and ground state.", "In a wide-gap oxide of Ti, V, Nb, Ta, Mo or W, the gap in r²SCAN is typically 0 to 15% below the measured edge of absorption, by our tests."], "structure": {"cell": {"a": 9.416}, "sites": [["Ca", "24d", 0, 0.25, 0.25], ["Ti", "4a", 0, 0, 0], ["O", "8c", 0.25, 0.25, 0.25], ["O", "24e", 0.2131, 0, 0]], "relaxed_in": "r²SCAN", "starting_structure": "a calculated one from the Alexandria database"}, "values": {"r²SCAN_gap_without_the_coupling_eV": 3.98, "r²SCAN_gap_with_the_coupling_eV": 3.96, "valence_top_at": "Γ", "conduction_bottom_at": "Γ", "valence_split_off_energy_eV": 0.039, "valence_spin_splitting_meV": 0, "valence_spin_splitting_coefficient_α_eV_Å": 0, "conduction_split_off_energy_eV": 0.023, "conduction_spin_splitting_meV": 0, "conduction_spin_splitting_coefficient_α_eV_Å": 0}, "ground_state": {"method": "r²SCAN", "program": "dft", "energy_above_hull_meV_per_atom": 15, "magnetic_order": "none"}, "notes_on_the_results": {"notes": ["Without the coupling, the valence edge at Γ is a threefold level. With it, the edge there is fourfold, counting spins, and a twofold level lies 39 meV lower, which is the split-off energy.", "Without the coupling, the conduction edge at Γ is a threefold level. With it, the edge there is fourfold, counting spins, and a twofold level lies 23 meV higher, which is the split-off energy."]}, "run_times": {"this_property": ["r²SCAN+SOC single point with band energies (15 atoms, 4×4×4 k-mesh, with a search for the band edges): 20 s on 16 vCPUs (AMD EPYC)."]}}